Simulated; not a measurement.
{"formula": "BiCu2VO6", "space_group": "P-1", "property": "relaxed structure and formation energy", "method": {"name": "r²SCAN+U (U = 3 eV on Cu and 1 eV on V)", "program": "dft", "known_error": "On oxides, oxysalts and halides of mono- and divalent Cu in our tests, each left out of the fit of its elements' energies, it missed measured formation enthalpies by 0.02 eV per atom on average. Its competing phases and elements may have used any of our builds. Put on one zero, their energies agreed within 0.13 meV per atom in nine of ten, but about one magnetic run in fifty ended in another state."}, "notes": ["A learned potential took the relaxation's first steps, and DFT finished it. No distortion of lower symmetry was looked for, except any that an order of spins or orbitals brings, so the crystal may be unstable against one.", "The values with spin–orbit coupling rest on a further run, with no atom moved and the spins started along c. All the others leave it out. In our tests on four compounds of Pb, formation energies lay 0.12 eV per atom below measured enthalpies on average without the coupling, and 0.03 below with it.", "The hull is built from a list of measured and predicted phases of these elements, in the same method. Most of those were relaxed by a learned potential and then loosely by DFT, which in a few left the potential's cell as it was.", "The energies of the metals with a U, and of O₂, F₂ and Cl₂, each have a shift that is fitted to measured formation enthalpies.", "A label such as Bi1 counts that element's sites, in the structure's order.", "The formation energy is relative to rhombohedral Bi, Cu's fitted energy, V's fitted energy and O₂'s fitted energy.", "In our tests on ten oxides and oxychlorides of divalent Cu, the gap in r²SCAN with a U missed measured ones by 0.4 eV on average, and was from 1.0 too narrow to 0.4 too wide.", "r²SCAN+U can choose the wrong magnetic order, or give one to a crystal that really has none.", "Where Cu is beyond divalent, the gap and the moments can be false: r²SCAN with a U gave both to LaCuO₃, whose films are paramagnetic metals (Wang et al., arXiv:2504.07369, 2025)."], "caution": "Some of these results are doubtful; see the notes after them.", "structure": {"cell": {"a": 7.806, "b": 9.018, "c": 12.849, "alpha": 90.78, "beta": 107.67, "gamma": 115.41}, "sites": [["Bi", "2i", 0.0809, 0.0335, 0.1542], ["Bi", "2i", 0.0997, 0.7087, 0.4681], ["Bi", "2i", 0.1294, 0.4088, 0.8352], ["Cu", "2i", 0.232, 0.4651, 0.3606], ["Cu", "2i", 0.2381, 0.821, 0.0248], ["Cu", "2i", 0.2431, 0.1763, 0.7006], ["Cu", "2i", 0.3527, 0.8244, 0.2958], ["Cu", "2i", 0.3873, 0.5217, 0.6325], ["Cu", "2i", 0.4092, 0.1889, 0.9799], ["V", "2i", 0.2849, 0.8507, 0.7692], ["V", "2i", 0.3142, 0.154, 0.4621], ["V", "2i", 0.3257, 0.4908, 0.1242], ["O", "2i", 0.0366, 0.7891, 0.7321], ["O", "2i", 0.0821, 0.3552, 0.0738], ["O", "2i", 0.1324, 0.6236, 0.3118], ["O", "2i", 0.1547, 0.8153, 0.1558], ["O", "2i", 0.1655, 0.4902, 0.4935], ["O", "2i", 0.1765, 0.1482, 0.5421], ["O", "2i", 0.1797, 0.0103, 0.0016], ["O", "2i", 0.1821, 0.9861, 0.3565], ["O", "2i", 0.183, 0.3622, 0.6831], ["O", "2i", 0.1999, 0.1884, 0.8439], ["O", "2i", 0.3273, 0.7198, 0.7001], ["O", "2i", 0.3618, 0.6724, 0.0656], ["O", "2i", 0.3784, 0.8557, 0.9131], ["O", "2i", 0.3862, 0.3425, 0.4113], ["O", "2i", 0.3962, 0.0506, 0.732], ["O", "2i", 0.4088, 0.5389, 0.2698], ["O", "2i", 0.4634, 0.4091, 0.092], ["O", "2i", 0.4713, 0.8469, 0.4548]], "relaxed_in": "r²SCAN+U (U = 3 eV on Cu and 1 eV on V)", "before_relaxation": {"source": "a calculated one from the Materials Project", "space_group": "C2/m", "cell": {"a": 16.666, "b": 7.852, "c": 13.752, "beta": 117.75}, "sites": [["Bi", "4i", 0.0636, 0, 0.1566], ["Bi", "4i", 0.2846, 0, 0.1619], ["Bi", "4i", 0.3793, 0, 0.4677], ["Cu", "8j", 0.0539, 0.1851, 0.6358], ["Cu", "8j", 0.1017, 0.3198, 0.021], ["Cu", "8j", 0.2378, 0.2987, 0.2979], ["V", "4i", 0.1535, 0, 0.4616], ["V", "4i", 0.1846, 0, 0.8769], ["V", "4i", 0.4575, 0, 0.7671], ["O", "4g", 0, 0.1735, 0], ["O", "4h", 0, 0.3276, 0.5], ["O", "4i", 0.0337, 0, 0.4102], ["O", "4i", 0.1338, 0, 0.7292], ["O", "4i", 0.1834, 0, 0.3544], ["O", "4i", 0.3064, 0, 0.937], ["O", "4i", 0.3368, 0, 0.7287], ["O", "4i", 0.4722, 0, 0.0865], ["O", "8j", 0.0211, 0.3225, 0.2869], ["O", "8j", 0.1525, 0.1788, 0.9197], ["O", "8j", 0.158, 0.3377, 0.6862], ["O", "8j", 0.1711, 0.1792, 0.1559], ["O", "8j", 0.1968, 0.1772, 0.544]]}}, "values": {"formation_energy_eV_per_atom": -1.529, "energy_above_hull_meV_per_atom": 23, "band_gap_eV": 1.96, "gap_is_direct": false, "least_direct_gap_eV": 2.05, "density_g_per_cm3": 6.27, "volume_Å3_per_atom": 12.79, "magnetic_order": "ferrimagnetic", "kind_of_order_is_decided_in_this_method": true, "net_moment_μB_per_formula_unit": 0.0, "formation_energy_with_spin_orbit_eV_per_atom": -1.484, "band_gap_with_spin_orbit_eV": 1.94, "dimensions_of_bonding": 3, "is_polar": false, "nearest_neighbours_Å": {"V–O": 1.66, "Cu–O": 1.92, "Bi–O": 2.19}, "neighbours": {"Bi1": "6 O at 2.25 to 2.75 Å [1 more O at 3.09 Å]", "Bi2": "8 O (4 at 2.24 to 2.28 and 4 at 2.68 to 2.95 Å)", "Bi3": "5 O (4 at 2.19 to 2.31 and 1 at 2.71 Å) [2 more O at 3.22 to 3.25 Å]", "Cu1, Cu5 and Cu6": "5 O (4 at 1.93 to 2.00 and 1 at 2.24 to 2.31 Å)", "Cu2": "5 O at 1.95 to 2.23 Å [CuO₅ square pyramid]", "Cu3 and Cu4": "5 O (4 at 1.92 to 1.98 and 1 at 2.60 to 2.74 Å) [1 more O at 2.82 to 2.83 Å]", "V1, V2 and V3": "4 O at 1.66 to 1.78 Å [VO₄ tetrahedron]", "O1, O11 and O17": "1 V at 1.67 to 1.68 Å, 1 Cu at 2.24 to 2.31 Å (V–O–Cu 130 to 170°) and 1 Bi at 2.71 to 2.95 Å", "O2": "1 V at 1.66 Å and 1 Cu at 2.23 Å (V–O–Cu 169°)", "O3, O4, O5, O7, O9 and O10": "2 Cu at 1.92 to 2.00 Å (Cu–O–Cu 105 to 118°) and 2 Bi at 2.19 to 2.35 Å", "O6 and O18": "1 V at 1.68 to 1.69 Å, 1 Cu at 1.93 to 1.94 Å (V–O–Cu 131 to 133°) and 1 Bi at 2.68 to 2.92 Å", "O8": "1 V at 1.72 Å, 2 Bi at 2.58 and 2.83 Å and 2 Cu at 2.60 and 2.83 Å", "O12, O13, O14 and O15": "1 V at 1.75 to 1.78 Å and 2 Cu at 1.93 to 2.01 Å", "O16": "1 V at 1.76 Å and 3 Cu (1 at 1.98, 1 at 1.99 and 1 at 2.74 Å)"}, "shortest_distances_of_other_pairs_Å": {"Cu–Cu": 2.81, "Cu–V": 3.2, "Bi–Cu": 3.25, "Bi–V": 3.49, "Bi–Bi": 3.62}, "lowest_mixture_of_other_formulas": [{"formula": "BiVO4", "space_group": "I4_1/a", "share_of_atoms": 0.6, "formation_energy_eV_per_atom": -2.045, "structure_is_from": "the Materials Project"}, {"formula": "CuO", "space_group": "C2/c", "share_of_atoms": 0.4, "formation_energy_eV_per_atom": -0.813, "structure_is_from": "the Materials Project"}], "energy_above_that_mixture_meV_per_atom": 23}, "notes_on_the_results": {"notes": ["The crystal's relaxation moved far from the starting structure.", "The crystal's relaxation began in space group C2/m with 60 atoms in the primitive cell, and didn't keep that symmetry.", "Through its 6 O, Bi1 shares edges with 2 Bi and 3 Cu, and corners with 1 Bi (Bi–O–Bi 136°), 4 Cu and 2 V. Through its 8 O, Bi2 shares a face with 1 Cu, edges with 2 Bi and 4 Cu, and corners with 1 Bi, 1 Cu and 4 V. Through its 5 O, Bi3 shares edges with 2 Bi and 2 Cu, and corners with 5 Cu and 1 V. Through its 5 O, each Cu shares a face with 0 to 1 Bi, edges with 1 to 2 Bi and 0 to 2 Cu, and corners with 0 to 3 Bi, 1 to 3 Cu (Cu–O–Cu 108 to 131°) and 3 V. Through its 4 O, V1 shares corners with 2 Bi and 6 Cu. Through its 4 O, V2 shares corners with 4 Bi and 5 Cu. Through its 4 O, V3 shares corners with 1 Bi and 7 Cu.", "Another structure of this formula, one from the Materials Project in space group C2/m, lies 1 meV per atom above the crystal, which counts as a tie, and has nearly the same volume.", "Its opposed Cu moments are equal, as in an antiferromagnet, and it counts as ferrimagnetic only because no symmetry relates their sites.", "The pattern of the opposed spins is in doubt, since the order that was lowest in rougher runs seems to lack a change of structure by which the ground state gained.", "Occupations of the d shells' natural orbitals, out of 1 for each spin, with U = 3 eV on Cu and 1 eV on V: Cu1, majority 1.00, 0.99 × 3, 0.98 and minority 1.00 × 2, 0.99, 0.98, 0.33; Cu5, majority 1.00 × 2, 0.99 × 2, 0.98 and minority 1.00 × 2, 0.99, 0.98, 0.33; Cu2, majority 1.00 × 3, 0.99 × 2 and minority 1.00 × 2, 0.99, 0.98, 0.33; Cu6, majority 1.00 × 2, 0.99 × 2, 0.98 and minority 1.00, 0.99 × 2, 0.98, 0.33. Other sites are left out.", "The electrons with a U may settle in several states, and this is the lowest that a search found in this cell.", "The band gap runs from the top of the valence bands at Γ in the spin of the positive moments to the bottom of the conduction bands at the zone-boundary point k = (0.5, −0.5, 0) in the other. The least direct gap within one spin lies at Γ. Here k is in the reciprocal axes of the conventional cell."]}, "run_times": {"relaxation_and_ground_state": ["The learned potential PET-OMat, first guess at the structure, which DFT may not use (60 atoms): 12 s on 4 vCPUs (AMD EPYC).", "r²SCAN+U single point, 17 runs (spin-polarised): from 1.8 min (60 atoms, 12 k-points, light settings) to 7.0 min (120 atoms, 6 k-points, light settings) on 4 vCPUs, summing to 54 min.", "r²SCAN+U single point, 43 runs: from 9 s (60 atoms, 12 k-points, light settings) to 3.7 min (120 atoms, 30 k-points, spin-polarised) on 16 vCPUs, summing to 42 min.", "r²SCAN+U single point, 5 runs (60 atoms, spin-polarised): from 4 s (12 k-points) to 10 s (60 k-points) on one H100 GPU, summing to 30 s.", "r²SCAN+U search for the lowest filling of the orbitals, 3 runs (60 atoms, 4 k-points, spin-polarised, light settings): 2.8 to 3.1 min each on 4 vCPUs, summing to 9.0 min.", "r²SCAN+U relaxation, 5 runs (spin-polarised): from 45 s (60 atoms, 12 k-points, 6 steps) to 3.0 min (120 atoms, 9 k-points, 7 steps) on 16 vCPUs (AMD EPYC), summing to 6.6 min.", "r²SCAN+U relaxation (60 atoms, 12 k-points, spin-polarised, 9 steps): 8 s on one H100 GPU.", "r²SCAN+U single point, 9 runs (spin-polarised, light settings): from 26 s (60 atoms, 16 k-points) to 76 s (120 atoms, 8 k-points) on 16 vCPUs (AMD EPYC), summing to 8.5 min.", "r²SCAN+U single point with band energies, 2 runs (60 atoms, 60 k-points, spin-polarised): 7.0 min (bands at 70 k-points) and 9.4 min (bands at 59 k-points) on 16 vCPUs.", "r²SCAN+U single point with band energies (60 atoms, 12 k-points, bands at 12 k-points, spin-polarised): 3.3 min on 4 vCPUs (Intel Xeon 6975P-C).", "r²SCAN+U+SOC single point with band energies (60 atoms, 12 k-points, bands at 12 k-points): 13 min on 32 vCPUs (AMD EPYC).", "Together these used 31 vCPU-hours and 38 s of an H100."]}}